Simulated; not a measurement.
{"formula": "Ca2Cu2Sn", "space_group": "Immm", "property": "electric field gradients and quadrupole couplings", "method": {"name": "r²SCAN", "program": "dft", "known_error": "In our tests on 74 crystals, 83 quadrupole couplings of various elements lay typically 10% from the measured ones, and within 25% four times in five, though small ones can be far off."}, "notes": ["The gradients are for atoms at rest. Vzz is the tensor's principal value of largest size. A coupling is the size of eQVzz/h, for the isotope's tabulated quadrupole moment Q (Stone, IAEA, INDC(NDS)-0833, 2021).", "Spin–orbit coupling is left out, which can move the gradients at and beside Sn. In our tests it moved some heavy elements' by next to nothing, and Bi's in Bi₂Se₃ by over half."], "caution": "Some of these results are doubtful; see the notes after them.", "structure": {"cell": {"a": 4.456, "b": 5.624, "c": 8.726}, "sites": [["Ca", "4i", 0, 0, 0.2997], ["Cu", "4g", 0, 0.2813, 0], ["Sn", "2b", 0, 0.5, 0.5]], "relaxed_in": "r²SCAN", "starting_structure": "a calculated one from the Alexandria database"}, "values": {"sites": {"Ca": {"Vzz_1e21_V_per_m2": 1.04, "asymmetry": 0.18, "isotope": "43Ca", "quadrupole_coupling_size_MHz": 1.02, "highest_NQR_line_MHz": 0.219}, "Cu": {"Vzz_1e21_V_per_m2": 7.83, "asymmetry": 0.04, "Vzz_axis": "along c", "isotope": "63Cu", "quadrupole_coupling_size_MHz": 41.7, "highest_NQR_line_MHz": 20.8}, "Sn": {"Vzz_1e21_V_per_m2": 3.71, "asymmetry": 0.19}}}, "ground_state": {"method": "r²SCAN", "program": "dft", "energy_above_hull_meV_per_atom": 71, "magnetic_order": "none"}, "notes_on_the_results": {"notes": ["By Löwdin's projections, Cu's d orbitals hold 9.78 electrons, and dxy + dx²−y² − (dxz + dyz)/2 − dz² is 0.00, with z along the axis of Vzz. These counts move charge from anions to cations, so they compare only between sites with like neighbours, and to about 0.03 electron. A positive imbalance makes Vzz more positive, but uneven p orbitals, which aren't counted, often outweigh it.", "At Ca and Sn, a coarser mesh of k-points may change the gradient by up to a quarter, or by 0.04 × 10²¹ V/m² where it is small."]}, "run_times": {"this_property": ["r²SCAN single point with electric field gradients (5 atoms, 3,840 k-points): 16 s on 16 vCPUs (AMD EPYC).", "r²SCAN single point with electric field gradients (5 atoms, 1,944 k-points): 21 s on 4 vCPUs (AMD EPYC).", "r²SCAN single point (5 atoms, 864 k-points): 21 s on 4 vCPUs (AMD EPYC).", "Together these used 7.1 vCPU-minutes."]}}